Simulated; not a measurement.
{"formula": "Ba3Ga2Sb4", "space_group": "C2/m", "property": "optical response and colour of a metal", "method": {"name": "r²SCAN+rVV10", "program": "dft", "known_error": "In our tests on 21 metals, its reflectance near 633 nm missed the measured one by 4 percentage points in the median, but by 19 to 28 in copper, TiN and AuAl₂, and in an earlier test by 38 in VN."}, "notes": ["The spectrum is that of independent particles, without local fields or spin–orbit coupling. The free electrons' damping isn't calculated, but taken as 0.1 eV. The transitions between bands are smeared by 0.1 eV, and their lifetimes, which would smooth peaks and dips, are left out.", "A reflectance is a flat surface's at normal incidence, and the colour is that of its mirror reflection in daylight. They and ε are means over polarisations. The film is free-standing and has that mean ε, and the sunlight is AM1.5G. The sphere is far smaller than the wavelength, and a value for a range is a mean over photon energy."], "caution": "Some of these results are doubtful; see the notes after them.", "structure": {"cell": {"a": 17.307, "b": 4.67, "c": 8.13, "beta": 109.77}, "sites": [["Ba", "2a", 0, 0, 0], ["Ba", "4i", 0.1347, 0, 0.5574], ["Ga", "4i", 0.333, 0, 0.0226], ["Sb", "4i", 0.2137, 0, 0.1832], ["Sb", "4i", 0.4773, 0, 0.2921]], "relaxed_in": "r²SCAN+rVV10", "starting_structure": "a calculated one from the Open Quantum Materials Database"}, "values": {"unscreened_plasma_energy_of_free_electrons_eV": null, "polarisation_of_plasmon_and_onset": "none, as they are those of the mean ε", "lowest_plasmon_eV": null, "interband_onset_eV": null, "reflectance_percent": {"450 nm": 43, "550 nm": 40, "633 nm": 41, "650 nm": 41}, "permittivity_at_633_nm": {"ε1": 9.8, "ε2": 13}, "interband_ε2": {"0.5 eV": 8.1, "0.75 eV": 7.7, "1 eV": 9.3, "1.25 eV": 11, "1.5 eV": 11, "2 eV": 12, "3 eV": 14, "5 eV": 7.7}, "colour_CIELAB": {"L*": 69, "a*": 2, "b*": -3, "C*": 3}, "sunlight_absorbed_by_an_opaque_piece_percent": 60, "daylight_through_a_10_nm_film_percent": 34, "width_of_hyperbolic_range_eV": 0.0, "absorption_of_a_small_sphere_in_water_um2_per_um3": {"400 to 700 nm": 11, "700 to 1350 nm": 3.4}, "mean_interband_ε2_from_800_to_2500_nm": 9.5}, "ground_state": {"method": "r²SCAN+rVV10", "program": "dft", "energy_above_hull_meV_per_atom": 51, "magnetic_order": "none"}, "notes_on_the_results": {"notes": ["In this method it is a semimetal, whose few free carriers depend on how the Fermi level is smeared. Their plasma energy comes out about 1.3 eV (1.7 along b, 1.2 at 32° from c and 0.9 at 12° from a), which is too rough to count as a value, and the plasmon gets none either.", "Up to 8 eV, the mean ε₂ of the transitions between bands has local peaks of 13 at 2.0 eV and 14 at 2.9 eV. It is already over 1 at 0.3 eV, the lowest energy that is looked at, so no onset is given.", "At 633 nm, depending on the polarisation, the reflectance runs from 37 to 45%, a contrast of 8 points.", "The absorption of a small sphere of it in water has no strong, clear peak between 0.5 and 5 eV, but rises to 69 μm² per μm³ by 5 eV. The sphere's plasmon needs ε₁ near −3.5 and a small ε₂.", "From 3.46 eV to 4.39 eV, ε₁ is negative for one polarisation and positive for another, and that is the widest of several such stretches. But to count as hyperbolic it has to be larger in size than ε₂ in both, and no such range is 0.05 eV wide. Within that stretch it comes nearest at 3.87 eV, where ε is −2.7 + 13i at 34° from c and 2.6 + 13i at 14° from a."]}, "run_times": {"this_property": ["r²SCAN+rVV10 single point with independent-particle optics (9 atoms, 192 k-points, 98 empty bands): 35 min on 16 vCPUs (AMD EPYC)."]}}